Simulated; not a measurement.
{"formula": "Pt2B", "space_group": "P6_3/mmc", "property": "relaxed structure and ground state", "method": {"name": "rVV10", "program": "VASP 6.6.1", "in_general": "The crystal is relaxed with density functional theory in VASP, a plane-wave PAW code, using rVV10, a nonlocal van der Waals functional, with spin. DFT starts from a learned potential's guess (PET-MAD or PET-OMat) where that lies near the starting structure, and from the starting structure too where the guess goes far. A few collinear magnetic orders are tried wherever a moment survives, and the relaxation keeps the starting symmetry unless such an order lowers it. All this is at 0 K, for perfectly ordered crystals, without zero-point energy, spin–orbit coupling or a Hubbard U. VASP gives the energies, forces and stresses, and our own optimiser moves the atoms and the cell, with the stress corrected for the finite cutoff."}, "structure": {"cell": {"a": 2.973, "c": 10.495}, "sites": [["Pt", "4f", "1/3", "2/3", 0.6163], ["B", "2c", "1/3", "2/3", 0.25]], "relaxed_in": "rVV10", "starting_structure": "a calculated one from the Materials Project", "before_relaxation": {"space_group": "P6_3/mmc", "cell": {"a": 2.928, "c": 10.357}, "sites": [["Pt", "4f", "1/3", "2/3", 0.6162], ["B", "2c", "1/3", "2/3", 0.25]]}}, "values": {"volume_Å3_per_atom": 13.39, "density_g_per_cm3": 16.58, "formation_energy_eV_per_atom": -0.116, "band_gap_eV": 0.0, "magnetic_order": "none"}, "notes_on_the_results": {"notes": ["Relaxed Pt₂B: space group P6_3/mmc, 6 atoms in the primitive cell, 13.39 Å³ per atom, 16.58 g/cm³", "Neighbours: Pt has 3 B at 2.22 Å and 10 Pt (1 at 2.81, 6 at 2.97 and 3 at 2.98 Å). B has 6 Pt at 2.22 Å [BPt₆ trigonal prism].", "Formation energy: −0.116 eV per atom, from fcc Pt (space group Fm-3m) and α-rhombohedral B (space group R-3m).", "Magnetism: no moments. No lower state came from starting with parallel spins.", "Band gap (rVV10): none, so it is a metal. The density of states at the Fermi level, averaged over about 0.1 eV, is 0.65 per eV per atom."], "on_the_method": {"caveats": ["This is the hexagonal structure that was first published. A later study finds Pt₂B to be monoclinic."]}}, "run_times": {"this_calculation": ["VASP, rVV10 single point, 4 runs (6 atoms): from 19 s (363 k-points, light settings) to 44 s (676 k-points) on 16 vCPUs, summing to 2.1 min.", "The learned potential PET-OMat, finite-difference Hessian to precondition DFT's relaxation, 2 runs (6 atoms): 10 to 12 s each on 4 vCPUs (AMD EPYC).", "VASP, rVV10 relaxation, 2 runs (6 atoms): 1.9 min (300 k-points, 5 steps) and 2.4 min (676 k-points, 4 steps) on 16 vCPUs.", "VASP, rVV10 single point with band energies (6 atoms, 676 k-points, bands at 124 k-points): 68 s on 16 vCPUs (AMD EPYC).", "Together these used 2.0 vCPU-hours."]}}